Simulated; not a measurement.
{"formula": "BaB4S7", "space_group": "Pmn2_1", "property": "infrared spectrum", "method": {"name": "r²SCAN, from the harmonic vibrations at Γ and the Born charges", "program": "dft", "known_error": "In our tests of r²SCAN on 200 measured infrared and Raman lines of 41 crystals, half of the frequencies were within 1.6% and nine in ten within 7%, soft ones worst, but no intensity was compared with a measurement."}, "notes": ["By symmetry, the optical modes are 17A2, seen in Raman spectra alone; and 18A1 + 16B1 + 18B2, seen in both Raman and infrared spectra.", "Only a few kinds of bond are examined in naming a mode's motion, so it may also stretch others.", "The lines are at their harmonic, transverse frequencies. Stability away from Γ wasn't calculated. Intensities are areas, averaged over directions and for a mole of the formula as it's written. A relative one has the largest as 100, and is null where symmetry forbids the line. Brackets give the direction of the field that is absorbed. Only the main shares of the kinetic energy are given.", "The remaining notes are on the crystal's structure and ground state.", "The gap in r²SCAN is typically 20 to 30% too narrow, by our tests."], "caution": "Some of these results are doubtful; see the notes after them.", "structure": {"cell": {"a": 13.388, "b": 5.581, "c": 5.38}, "sites": [["Ba", "2a", 0, 0.1987, 0], ["B", "4b", 0.1243, 0.6715, 0.4076], ["B", "4b", 0.248, 0.1761, 0.4302], ["S", "2a", 0, 0.8093, 0.5247], ["S", "4b", 0.1284, 0.7126, 0.0527], ["S", "4b", 0.1283, 0.3415, 0.5037], ["S", "4b", 0.2371, 0.8459, 0.5536]], "relaxed_in": "r²SCAN", "starting_structure": "a calculated one from the Alexandria database"}, "values": {"infrared_active_lines": 52, "strongest_line_cm-1": 643, "its_intensity_km_per_mol": 1047, "total_intensity_km_per_mol": 5114, "highest_polar_longitudinal_frequency_cm-1": 784, "lines": [{"frequency_cm-1": 62, "symmetry": "A1 (∥ c)", "relative_intensity": 0, "raman_active": true, "kinetic_energy": "Ba 85%"}, {"frequency_cm-1": 65, "symmetry": "B2 (∥ b)", "relative_intensity": 0, "raman_active": true, "kinetic_energy": "Ba 88%"}, {"frequency_cm-1": 90, "symmetry": "B2 (∥ b)", "relative_intensity": 5, "raman_active": true, "kinetic_energy": "Ba 60%, S 35%"}, {"frequency_cm-1": 91, "symmetry": "A2", "relative_intensity": null, "raman_active": true, "kinetic_energy": "Ba 97%"}, {"frequency_cm-1": 93, "symmetry": "A1 (∥ c)", "relative_intensity": 6, "raman_active": true, "kinetic_energy": "Ba 64%, S 31%"}, {"frequency_cm-1": 97, "symmetry": "B1 (∥ a)", "relative_intensity": 8, "raman_active": true, "kinetic_energy": "Ba 52%, S 40%"}, {"frequency_cm-1": 101, "symmetry": "A2", "relative_intensity": null, "raman_active": true, "kinetic_energy": "S 82%, B 18%"}, {"frequency_cm-1": 106, "symmetry": "B1 (∥ a)", "relative_intensity": 1, "raman_active": true, "kinetic_energy": "S 72%"}, {"frequency_cm-1": 145, "symmetry": "A1 (∥ c)", "relative_intensity": 0, "raman_active": true, "kinetic_energy": "S 88%"}, {"frequency_cm-1": 150, "symmetry": "B2 (∥ b)", "relative_intensity": 0, "raman_active": true, "kinetic_energy": "S 83%"}, {"frequency_cm-1": 152, "symmetry": "B2 (∥ b)", "relative_intensity": 0, "raman_active": true, "kinetic_energy": "S 85%"}, {"frequency_cm-1": 153, "symmetry": "A2", "relative_intensity": null, "raman_active": true, "kinetic_energy": "S 92%"}, {"frequency_cm-1": 169, "symmetry": "A2", "relative_intensity": null, "raman_active": true, "kinetic_energy": "S 90%"}, {"frequency_cm-1": 170, "symmetry": "A1 (∥ c)", "relative_intensity": 1, "raman_active": true, "kinetic_energy": "S 86%"}, {"frequency_cm-1": 178, "symmetry": "B1 (∥ a)", "relative_intensity": 0, "raman_active": true, "kinetic_energy": "S 98%"}, {"frequency_cm-1": 186, "symmetry": "B2 (∥ b)", "relative_intensity": 3, "raman_active": true, "kinetic_energy": "S 90%"}, {"frequency_cm-1": 204, "symmetry": "A1 (∥ c)", "relative_intensity": 2, "raman_active": true, "kinetic_energy": "S 92%"}, {"frequency_cm-1": 212, "symmetry": "A2", "relative_intensity": null, "raman_active": true, "kinetic_energy": "S 92%"}, {"frequency_cm-1": 226, "symmetry": "B1 (∥ a)", "relative_intensity": 0, "raman_active": true, "kinetic_energy": "S 89%"}, {"frequency_cm-1": 235, "symmetry": "B2 (∥ b)", "relative_intensity": 0, "raman_active": true, "kinetic_energy": "S 92%"}, {"frequency_cm-1": 236, "symmetry": "A1 (∥ c)", "relative_intensity": 0, "raman_active": true, "kinetic_energy": "S 93%"}, {"frequency_cm-1": 250, "symmetry": "A2", "relative_intensity": null, "raman_active": true, "kinetic_energy": "S 82%, B 18%"}, {"frequency_cm-1": 254, "symmetry": "A1 (∥ c)", "relative_intensity": 0, "raman_active": true, "kinetic_energy": "S 94%"}, {"frequency_cm-1": 255, "symmetry": "B1 (∥ a)", "relative_intensity": 0, "raman_active": true, "kinetic_energy": "S 94%"}, {"frequency_cm-1": 262, "symmetry": "B2 (∥ b)", "relative_intensity": 3, "raman_active": true, "kinetic_energy": "S 93%"}, {"frequency_cm-1": 273, "symmetry": "B2 (∥ b)", "relative_intensity": 2, "raman_active": true, "kinetic_energy": "S 96%"}, {"frequency_cm-1": 281, "symmetry": "A2", "relative_intensity": null, "raman_active": true, "kinetic_energy": "S 91%"}, {"frequency_cm-1": 286, "symmetry": "A1 (∥ c)", "relative_intensity": 0, "raman_active": true, "kinetic_energy": "S 88%"}, {"frequency_cm-1": 303, "symmetry": "B1 (∥ a)", "relative_intensity": 0, "raman_active": true, "kinetic_energy": "S 83%, B 17%"}, {"frequency_cm-1": 320, "symmetry": "A2", "relative_intensity": null, "raman_active": true, "kinetic_energy": "S 89%"}, {"frequency_cm-1": 321, "symmetry": "A1 (∥ c)", "relative_intensity": 1, "raman_active": true, "kinetic_energy": "S 88%"}, {"frequency_cm-1": 333, "symmetry": "B1 (∥ a)", "relative_intensity": 0, "raman_active": true, "kinetic_energy": "S 88%"}, {"frequency_cm-1": 343, "symmetry": "B2 (∥ b)", "relative_intensity": 1, "raman_active": true, "kinetic_energy": "S 90%"}, {"frequency_cm-1": 348, "symmetry": "A1 (∥ c)", "relative_intensity": 0, "raman_active": true, "kinetic_energy": "S 85%"}, {"frequency_cm-1": 349, "symmetry": "A2", "relative_intensity": null, "raman_active": true, "kinetic_energy": "S 85%"}, {"frequency_cm-1": 364, "symmetry": "B1 (∥ a)", "relative_intensity": 0, "raman_active": true, "kinetic_energy": "S 87%"}, {"frequency_cm-1": 383, "symmetry": "A2", "relative_intensity": null, "raman_active": true, "kinetic_energy": "S 88%"}, {"frequency_cm-1": 385, "symmetry": "A1 (∥ c)", "relative_intensity": 0, "raman_active": true, "kinetic_energy": "S 87%"}, {"frequency_cm-1": 390, "symmetry": "B2 (∥ b)", "relative_intensity": 0, "raman_active": true, "kinetic_energy": "S 87%"}, {"frequency_cm-1": 405, "symmetry": "B1 (∥ a)", "relative_intensity": 0, "raman_active": true, "kinetic_energy": "S 87%"}, {"frequency_cm-1": 408, "symmetry": "B2 (∥ b)", "relative_intensity": 0, "raman_active": true, "kinetic_energy": "S 88%"}, {"frequency_cm-1": 423, "symmetry": "B2 (∥ b)", "relative_intensity": 0, "raman_active": true, "kinetic_energy": "S 98%"}, {"frequency_cm-1": 427, "symmetry": "B1 (∥ a)", "relative_intensity": 0, "raman_active": true, "kinetic_energy": "S 99%"}, {"frequency_cm-1": 428, "symmetry": "A1 (∥ c)", "relative_intensity": 1, "raman_active": true, "kinetic_energy": "S 93%"}, {"frequency_cm-1": 433, "symmetry": "A2", "relative_intensity": null, "raman_active": true, "kinetic_energy": "S 95%"}, {"frequency_cm-1": 524, "symmetry": "A2", "relative_intensity": null, "raman_active": true, "kinetic_energy": "B 77%, S 23%", "motion": "stretches B–S"}, {"frequency_cm-1": 525, "symmetry": "A1 (∥ c)", "relative_intensity": 39, "raman_active": true, "kinetic_energy": "B 76%, S 24%", "motion": "stretches B–S"}, {"frequency_cm-1": 529, "symmetry": "B1 (∥ a)", "relative_intensity": 4, "raman_active": true, "kinetic_energy": "B 81%, S 19%", "motion": "stretches B–S"}, {"frequency_cm-1": 540, "symmetry": "B2 (∥ b)", "relative_intensity": 7, "raman_active": true, "kinetic_energy": "B 80%, S 20%", "motion": "stretches B–S"}, {"frequency_cm-1": 590, "symmetry": "A2", "relative_intensity": null, "raman_active": true, "kinetic_energy": "B 78%, S 22%", "motion": "stretches B–S"}, {"frequency_cm-1": 597, "symmetry": "A1 (∥ c)", "relative_intensity": 18, "raman_active": true, "kinetic_energy": "B 80%, S 20%", "motion": "stretches B–S"}, {"frequency_cm-1": 602, "symmetry": "B1 (∥ a)", "relative_intensity": 63, "raman_active": true, "kinetic_energy": "B 77%, S 23%", "motion": "stretches B–S"}, {"frequency_cm-1": 609, "symmetry": "B2 (∥ b)", "relative_intensity": 10, "raman_active": true, "kinetic_energy": "B 88%", "motion": "stretches B–S"}, {"frequency_cm-1": 615, "symmetry": "B1 (∥ a)", "relative_intensity": 3, "raman_active": true, "kinetic_energy": "B 81%, S 19%", "motion": "stretches B–S"}, {"frequency_cm-1": 616, "symmetry": "A2", "relative_intensity": null, "raman_active": true, "kinetic_energy": "B 86%", "motion": "stretches B–S"}, {"frequency_cm-1": 643, "symmetry": "B2 (∥ b)", "relative_intensity": 100, "raman_active": true, "kinetic_energy": "B 77%, S 23%", "motion": "stretches B–S"}, {"frequency_cm-1": 646, "symmetry": "A1 (∥ c)", "relative_intensity": 2, "raman_active": true, "kinetic_energy": "B 84%, S 16%", "motion": "stretches B–S"}, {"frequency_cm-1": 651, "symmetry": "B1 (∥ a)", "relative_intensity": 9, "raman_active": true, "kinetic_energy": "B 85%, S 15%", "motion": "stretches B–S"}, {"frequency_cm-1": 652, "symmetry": "A2", "relative_intensity": null, "raman_active": true, "kinetic_energy": "B 79%, S 21%", "motion": "stretches B–S"}, {"frequency_cm-1": 656, "symmetry": "A1 (∥ c)", "relative_intensity": 80, "raman_active": true, "kinetic_energy": "B 82%, S 18%", "motion": "stretches B–S"}, {"frequency_cm-1": 668, "symmetry": "A2", "relative_intensity": null, "raman_active": true, "kinetic_energy": "B 84%, S 16%", "motion": "stretches B–S"}, {"frequency_cm-1": 670, "symmetry": "A1 (∥ c)", "relative_intensity": 0, "raman_active": true, "kinetic_energy": "B 87%", "motion": "stretches B–S"}, {"frequency_cm-1": 679, "symmetry": "B2 (∥ b)", "relative_intensity": 27, "raman_active": true, "kinetic_energy": "B 86%", "motion": "stretches B–S"}, {"frequency_cm-1": 683, "symmetry": "B1 (∥ a)", "relative_intensity": 0, "raman_active": true, "kinetic_energy": "B 86%", "motion": "stretches B–S"}, {"frequency_cm-1": 687, "symmetry": "B2 (∥ b)", "relative_intensity": 0, "raman_active": true, "kinetic_energy": "B 90%", "motion": "stretches B–S"}, {"frequency_cm-1": 746, "symmetry": "A2", "relative_intensity": null, "raman_active": true, "kinetic_energy": "B 86%", "motion": "stretches B–S"}, {"frequency_cm-1": 752, "symmetry": "A1 (∥ c)", "relative_intensity": 0, "raman_active": true, "kinetic_energy": "B 85%", "motion": "stretches B–S"}, {"frequency_cm-1": 752, "symmetry": "B1 (∥ a)", "relative_intensity": 84, "raman_active": true, "kinetic_energy": "B 84%, S 16%", "motion": "stretches B–S"}, {"frequency_cm-1": 784, "symmetry": "B2 (∥ b)", "relative_intensity": 0, "raman_active": true, "kinetic_energy": "B 83%, S 17%", "motion": "stretches B–S"}]}, "ground_state": {"method": "r²SCAN", "program": "dft", "energy_above_hull_meV_per_atom": 15, "magnetic_order": "none"}, "notes_on_the_results": {"notes": ["The second strongest line, at 752 cm⁻¹, is 84% as strong as the strongest, so a small error could make them change places.", "The Born charges, as means over directions and each element's atoms, are 2.98 for Ba, 1.76 for B and −1.43 for S. A line's dipole needn't follow from the mean Born charges, since their principal values run from 1.42 to 2.08 for B and from −2.15 to −0.78 for S."]}, "run_times": {"this_property": ["r²SCAN DFPT Γ-point phonons, permittivity and Born charges with their ground state (24 atoms, 24 k-points, further k-points of its own for the field's response): 55 s on 16 vCPUs (AMD EPYC)."]}}